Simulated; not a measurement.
{"formula": "SnSe2", "space_group": "P-3m1", "property": "relaxed structure and ground state", "method": {"name": "RPBE", "program": "dft", "in_general": "The crystal is relaxed with density functional theory in a plane-wave PAW code, using RPBE, a GGA functional, with spin. DFT starts from a learned potential's guess (PET-MAD or PET-OMat) where that lies near the starting structure, and from the starting structure too where the guess goes far. A few collinear magnetic orders are tried wherever a moment survives, and the relaxation keeps the starting symmetry unless such an order lowers it. All this is at 0 K, for perfectly ordered crystals, without zero-point energy, spin–orbit coupling, a Hubbard U or long-range dispersion forces."}, "caution": "Some of these results are doubtful; see the notes after them.", "values": {"volume_Å3_per_atom": 36.91, "density_g_per_cm3": 4.15, "formation_energy_eV_per_atom": -0.305, "band_gap_eV": 0.83, "least_direct_gap_eV": 1.13, "magnetic_order": "none"}, "structure": {"cell": {"a": 3.912, "c": 8.354}, "sites": [["Sn", "1a", 0, 0, 0], ["Se", "2d", "1/3", "2/3", 0.1912]], "relaxed_in": "RPBE", "starting_structure": "a measured one from the Crystallography Open Database", "before_relaxation": {"space_group": "P-3m1", "cell": {"a": 3.811, "c": 6.136}, "sites": [["Sn", "1a", 0, 0, 0], ["Se", "2d", "1/3", "2/3", 0.249]]}}, "measured": ["Measured at an unlisted temperature: a = 3.811 Å and c = 6.136 Å (Liu and Chang, Journal of Alloys and Compounds, 1992; COD 1548807). The relaxed volume is 43.5% larger. In the measured cell, the relaxed fractional coordinates put every atom within 0.36 Å of its measured place."], "notes_on_the_results": {"notes": ["Relaxed SnSe₂: space group P-3m1, 3 atoms in the primitive cell, 36.91 Å³ per atom, 4.15 g/cm³", "Neighbours: Sn has 6 Se at 2.77 Å [SnSe₆ octahedron]. Se has 3 Sn at 2.77 Å. The shortest Sn–Sn distance is 3.91 Å.", "The strongest bonds, judged by their lengths, form layers, and the shortest contact between those is Se–Se at 5.63 Å.", "DFT ends in this structure from a learned potential's guess, which lay near the starting structure.", "Formation energy: −0.305 eV per atom, from grey Sn (space group Fd-3m) and trigonal Se (space group P3_121).", "Magnetism: no moments survive from a start with parallel spins.", "Band gap (RPBE): 0.83 eV, indirect, from a point near k = (0.13, 0, 0.13) to L. The least direct gap is 1.13 eV, at L. Here k is in the reciprocal axes of the conventional cell."], "on_the_method": {"caveats": ["Its layers, chains or molecules are all but unbound in this functional, so its volume probably depends on where the relaxation stopped."]}}, "run_times": {"this_calculation": ["RPBE single point (3 atoms, 144 k-points, spin-polarised): 4 s on 4 vCPUs (AMD EPYC).", "RPBE relaxation, 3 runs (3 atoms): from 4 s (243 k-points, 2 steps) to 9 s (288 k-points, 12 steps) on 4 vCPUs (AMD EPYC), summing to 18 s.", "RPBE single point with band energies, 3 runs (3 atoms, 243 k-points): from 4 s (bands at 28 k-points) to 6 s (bands at 141 k-points) on 4 vCPUs (AMD EPYC), summing to 14 s.", "Together these used 2.4 vCPU-minutes."]}}